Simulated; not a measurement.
{"formula": "LiTlTcBr6", "space_group": "P-31c", "property": "magnetic ground state among collinear orders", "method": {"name": "r²SCAN+rVV10", "program": "dft", "known_error": "On insulators without a U in our tests, it told rightly whether a magnet has a net moment or is an antiferromagnet in 124 of 135, missed measured ordered moments by 0.4 μB on average, and gave an order to 9 of 22 that really have none. Its competing phases and elements may have used any of our builds. Put on one zero, their energies agreed within 0.13 meV per atom in nine of ten, but about one magnetic run in fifty ended in another state."}, "notes": ["The moments are spins alone, and a site's is that within a sphere whose radius is about 0.4 of its atom's shortest bond. That holds only a third to three quarters of a 4d or 5d ion's spin.", "The values with spin–orbit coupling rest on a further run, with no atom moved and the spins started along c. All the others leave it out.", "Without a U, the gap in r²SCAN+rVV10 of a compound with moments on an open d shell can be several times too narrow.", "The nearest spins form triangles, whose three spins can't all be opposed. So a non-collinear order, which this search leaves out, may be lower."], "caution": "Some of these results are doubtful; see the notes after them.", "values": {"magnetic_order": "antiferromagnetic", "kind_of_order_is_decided_in_this_method": true, "net_moment_μB_per_formula_unit": 0.0, "site_moments_μB": {"Tc": [2.17, -2.17], "Br": [0.03, -0.03]}, "with_spin_orbit": {"sizes_of_spin_moments_μB": {"Tc": 2.16}}, "without_it_on_the_same_k_points": {"sizes_of_spin_moments_μB": {"Tc": 2.17}}, "list_of_orders": [{"order": "the ground state's order (spins opposed in 2/3 of the Tc–Tc pairs at 6.79 Å and 1/3 at 7.96 Å)", "energy_meV_per_magnetic_atom": -8.0}, {"order": "spins opposed in 2/3 of the Tc–Tc pairs at 6.79 Å and half at 7.96 Å", "energy_meV_per_magnetic_atom": -7.6}, {"order": "spins opposed in 2/3 of the Tc–Tc pairs at 6.79 Å and 2/3 at 7.96 Å", "energy_meV_per_magnetic_atom": -7.2}, {"order": "spins opposed in none of the Tc–Tc pairs at 6.79 Å and all at 7.96 Å", "energy_meV_per_magnetic_atom": -5.3}, {"order": "parallel spins", "energy_meV_per_magnetic_atom": 0}]}, "structure": {"cell": {"a": 6.786, "c": 13.854}, "sites": [["Li", "2c", "1/3", "2/3", 0.25], ["Tl", "2b", 0, 0, 0], ["Tc", "2d", "2/3", "1/3", 0.25], ["Br", "12i", 0.0189, 0.3791, 0.644]], "relaxed_in": "r²SCAN+rVV10", "starting_structure": "a calculated one from the Alexandria database"}, "ground_state": {"method": "r²SCAN+rVV10", "program": "dft", "energy_above_hull_meV_per_atom": 60}, "notes_on_the_results": {"notes": ["By their coarse meshes of k-points, the list's energies can be several meV off.", "Spins are opposed in 2/3 of the Tc–Tc pairs at 6.79 Å and in 1/3 at 7.96 Å. The spins form (100) layers 2.0 to 3.9 Å apart, two up and two down. With its spins parallel, the net moment is 3.00 μB per formula unit, which counts the spin outside the spheres too.", "This is the lowest state found from seven collinear starts. The list's distances and energies, per Tc, are from rougher runs with fewer k-points, on the structure relaxed from parallel spins. With the two compared states relaxed and with the full k-points, this state lies 8.0 meV per Tc below parallel spins. The list leaves out further states, from −2.7 up."]}}